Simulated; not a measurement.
{"formula": "Mg4RhPd2", "space_group": "Cmmm", "property": "relaxed structure and formation energy", "method": {"name": "r²SCAN", "program": "dft", "known_error": "On alloys and other crystals with few anions or none in our tests, it missed measured formation enthalpies by 0.05 eV per atom and volumes by 1.5% on average. Its competing phases and elements may have used any of our builds. Put on one zero, their energies agreed within 0.13 meV per atom in nine of ten, but about one magnetic run in fifty ended in another state."}, "notes": ["A learned potential took the relaxation's first steps, and DFT finished it. No distortion of lower symmetry was looked for, except any that an order of spins or orbitals brings, so the crystal may be unstable against one.", "The hull is built from a list of measured and predicted phases of these elements, in the same method. Most of those were relaxed by a learned potential and then loosely by DFT, which in a few left the potential's cell as it was.", "In our tests the cohesive energies of 22 transition metals missed by 0.4 eV per atom on average, and a compound carries its elements' errors in proportion.", "The states at the Fermi level are averaged over about 0.1 eV.", "A label such as Mg1 counts that element's sites, in the structure's order.", "The formation energy is relative to hcp Mg, fcc Rh and fcc Pd (ferromagnetic in r²SCAN, unlike the real metal; the moments lower that metal by about 10 meV per Pd atom).", "Our list of phases has no other structure of this formula, so none was compared."], "structure": {"cell": {"a": 6.202, "b": 8.839, "c": 4.445}, "sites": [["Mg", "4e", 0.25, 0.25, 0], ["Mg", "4h", 0.257, 0, 0.5], ["Rh", "2a", 0, 0, 0], ["Pd", "4j", 0, 0.2397, 0.5]], "relaxed_in": "r²SCAN", "before_relaxation": {"source": "a calculated one from the Alexandria database", "space_group": "Cmmm", "cell": {"a": 6.253, "b": 8.914, "c": 4.478}, "sites": [["Mg", "4e", 0.25, 0.25, 0], ["Mg", "4h", 0.2578, 0, 0.5], ["Rh", "2a", 0, 0, 0], ["Pd", "4j", 0, 0.24, 0.5]]}}, "values": {"formation_energy_eV_per_atom": -0.527, "energy_above_hull_meV_per_atom": 72, "cohesive_energy_eV_per_atom": 3.45, "band_gap_eV": 0.0, "states_at_fermi_level_per_eV_per_atom": 0.34, "unenhanced_sommerfeld_coefficient_mJ_per_K2_per_mol_of_atoms": 0.81, "density_g_per_cm3": 5.63, "volume_Å3_per_atom": 17.41, "magnetic_order": "none", "dimensions_of_bonding": 3, "is_polar": false, "nearest_neighbours_Å": {"Mg–Pd": 2.65, "Mg–Rh": 2.7}, "neighbours": {"Mg1": "2 Rh at 2.70 Å, 4 Pd at 2.71 Å and 6 Mg (2 at 3.10 and 4 at 3.13 Å)", "Mg2": "4 Pd (2 at 2.65 and 2 at 2.75 Å), 2 Rh at 2.73 Å and 6 Mg (1 at 3.01, 4 at 3.13 and 1 at 3.19 Å)", "Rh": "8 Mg (4 at 2.70 and 4 at 2.73 Å) and 4 Pd at 3.07 Å [distorted cuboctahedron]", "Pd": "8 Mg (2 at 2.65, 4 at 2.71 and 2 at 2.75 Å), 2 Rh at 3.07 Å and 2 Pd at 3.11 Å [distorted anticuboctahedron]"}, "lowest_mixture_of_other_formulas": [{"formula": "Mg3RhPd2", "space_group": "Cmmm", "share_of_atoms": 0.571, "formation_energy_eV_per_atom": -0.676, "structure_is_by_analogy": true}, {"formula": "Mg2Pd", "space_group": "Fd-3m", "share_of_atoms": 0.286, "formation_energy_eV_per_atom": -0.528, "structure_is_from": "the Materials Project"}, {"formula": "Mg2Rh", "space_group": "I4/mmm", "share_of_atoms": 0.143, "formation_energy_eV_per_atom": -0.429, "structure_is_from": "the Materials Project"}], "energy_above_that_mixture_meV_per_atom": 72}, "notes_on_the_results": {"notes": ["No lower state came from starting with parallel or opposed spins."]}, "run_times": {"relaxation_and_ground_state": ["The learned potential PET-MAD, first guess at the structure, which DFT may not use (7 atoms): 14 s on 4 vCPUs (AMD EPYC).", "r²SCAN single point, 9 runs: from 7 s (7 atoms, 256 k-points, light settings) to 26 s (14 atoms, 128 k-points, spin-polarised, light settings) on 4 vCPUs (AMD EPYC), summing to 2.0 min.", "r²SCAN single point, 3 runs (14 atoms, spin-polarised, light settings): from 9 s (144 k-points) to 11 s (128 k-points) on 16 vCPUs (AMD EPYC), summing to 30 s.", "r²SCAN relaxation (7 atoms, 288 k-points, 7 steps): 19 s on 4 vCPUs (AMD EPYC).", "r²SCAN relaxation (7 atoms, 756 k-points, 5 steps): 11 s on 16 vCPUs (AMD EPYC).", "r²SCAN single point with band energies (7 atoms, 420 k-points, bands at 283 k-points): 8 s on 16 vCPUs (AMD EPYC).", "Together these used 23 vCPU-minutes."]}}